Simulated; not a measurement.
{"material": "amorphous Al₀.₉Ga₀.₁O₀.₉₁N₀.₃₉ on GaN", "family": "amorphous insulators on GaN and silicon carbide", "design": {"channel": "GaN", "host": "Al", "guest": "Ga", "share": 0.1, "nitrogen": 0.3}, "what": "one periodic stack of amorphous Al₀.₉Ga₀.₁O₀.₉₁N₀.₃₉ and GaN(0001), with two interfaces", "formula": "Al54Ga126H18N146O60", "method": "Quenched from the melt with the learned potential PET-MAD, and partly relaxed in r²SCAN with the channel's inner planes held. The barriers use this stack's line-up, HSE06 edges for the channel, and dielectric-dependent PBE0 edges for the vibrating glass. The channel is two mirrored halves, whose backs are capped with hydrogen and face each other across a gap.", "check_against_measurements": {"summary": "Barriers for holes were compared with 18 photoemission values from three groups, mostly of simple oxides on GaN. A change of insulator within one group's values was 0.63 eV off, against 1.03 eV for predicting no change, but among the metal oxides alone it was hardly better than predicting no change. Barriers for electrons failed the same check (1.6 eV off, no better than no change), and oxynitrides, the interface's own dipole and the other properties are unchecked.", "properties": {"barrier for holes": {"bar": "missed, with an error in a change of 0.63 eV, where 0.5 was allowed and predicting no change gives 1.03", "least_change_taken_as_resolved": "0.65 eV"}}, "failed": {"barrier for electrons": "an error in a change of 1.63 eV, against a bar of 0.50 and 1.60 for predicting no change"}}, "known_limit": "Against 12 measured cases on GaN and SiC, ten of this method's conduction edges were within about 0.8 eV, as often high as low. MgO's was about 3 eV too low, and that of an oxide of Al and Ti 1.5 eV too high. So a change in the barrier for electrons between insulators was no better than predicting none.", "caveats": ["By our own rule, a cell is partly crystallised if its cations' strongest Bragg peak is over half a perfect crystal's. Glassy ones have 0.15 to 0.4 of it, and some lie between.", "The hybrid's gaps of these glasses can miss those of real films by about 2 eV either way. Silica's is 9.9 eV against a measured 8.9 (Afanas'ev and Stesmans, 2000), and MgO's barriers on GaN are 2.3 eV for holes and 0.1 for electrons, against a measured 1.2 and 2.8 (Supardan and colleagues, 2019)."], "against_photoemission": "This very pair wasn't compared. In the check's Al₂O₃ on GaN, the insulator's conduction edge over the channel's valence edge is 0.13 eV above the median of 3 series of measurements (whose values span 0.8 eV), and the barrier for holes is within 0.1 eV of the median of 2 series of measurements (whose values span 0.8 eV). Nitrogen moves the valence edge, and this design may miss by another amount.", "quench_ps": 13.8, "partly_crystallised": false, "strongest_bragg_peak_of_the_cations": 0.167, "barriers_ev": {"electrons": 2.371, "holes": -0.401}, "r2scan_gap_at_one_k_point_ev": 0.645, "largest_force_left_ev_angstrom": 0.112, "structure_from_learned_potential": {"lattice_angstrom": [[9.567, 5.524, 0.0], [-9.567, 5.524, 0.0], [0.0, 0.0, 47.959]], "sites_fractional": [["Ga", 0.0074, 0.5049, 0.5821], ["Ga", 0.1741, 0.8369, 0.5855], ["Ga", 0.0024, 0.9969, 0.5875], ["Ga", 0.1732, 0.3328, 0.5827], ["Ga", 0.3361, 0.6656, 0.5825], ["Ga", 0.3392, 0.166, 0.5877], ["Ga", 0.5046, 0.4997, 0.5836], ["Ga", 0.6705, 0.8352, 0.5834], ["Ga", 0.5043, 0.0014, 0.5837], ["Ga", 0.6685, 0.3377, 0.5818], ["Ga", 0.8412, 0.6711, 0.5864], ["Ga", 0.8422, 0.1717, 0.5853], ["N", 0.1732, 0.6713, 0.5705], ["N", 0.339, 0.0017, 0.5713], ["N", 0.1696, 0.1623, 0.5726], ["N", 0.3385, 0.5008, 0.5705], ["N", 0.5033, 0.8335, 0.5714], ["N", 0.4993, 0.3323, 0.5705], ["N", 0.6721, 0.668, 0.5722], ["N", 0.8385, 0.0029, 0.572], ["N", 0.6733, 0.1695, 0.5725], ["N", 0.8394, 0.5045, 0.5707], ["N", 0.0063, 0.8357, 0.572], ["N", 0.0067, 0.3367, 0.5711], ["Ga", 0.1675, 0.6682, 0.5301], ["Ga", 0.3334, 0.0005, 0.531], ["Ga", 0.167, 0.1646, 0.5315], ["Ga", 0.334, 0.4999, 0.53], ["Ga", 0.5005, 0.8334, 0.5303], ["Ga", 0.4984, 0.3322, 0.5303], ["Ga", 0.6678, 0.6665, 0.5309], ["Ga", 0.8352, 0.0008, 0.5311], ["Ga", 0.6678, 0.1669, 0.5308], ["Ga", 0.8343, 0.5017, 0.5303], ["Ga", 0.0008, 0.8339, 0.5313], ["Ga", 0.0006, 0.3335, 0.5303], ["N", 0.0, 0.5, 0.5175], ["N", 0.1667, 0.8333, 0.5175], ["N", 0.0, 0.0, 0.5175], ["N", 0.1667, 0.3333, 0.5175], ["N", 0.3333, 0.6667, 0.5175], ["N", 0.3333, 0.1667, 0.5175], ["N", 0.5, 0.5, 0.5175], ["N", 0.6667, 0.8333, 0.5175], ["N", 0.5, 0.0, 0.5175], ["N", 0.6667, 0.3333, 0.5175], ["N", 0.8333, 0.6667, 0.5175], ["N", 0.8333, 0.1667, 0.5175], ["Ga", 0.0, 0.5, 0.4767], ["Ga", 0.1667, 0.8333, 0.4767], ["Ga", 0.0, 0.0, 0.4767], ["Ga", 0.1667, 0.3333, 0.4767], ["Ga", 0.3333, 0.6667, 0.4767], ["Ga", 0.3333, 0.1667, 0.4767], ["Ga", 0.5, 0.5, 0.4767], ["Ga", 0.6667, 0.8333, 0.4767], ["Ga", 0.5, 0.0, 0.4767], ["Ga", 0.6667, 0.3333, 0.4767], ["Ga", 0.8333, 0.6667, 0.4767], ["Ga", 0.8333, 0.1667, 0.4767], ["N", 0.1667, 0.6667, 0.4634], ["N", 0.3333, 1.0, 0.4634], ["N", 0.1667, 0.1667, 0.4634], ["N", 0.3333, 0.5, 0.4634], ["N", 0.5, 0.8333, 0.4634], ["N", 0.5, 0.3333, 0.4634], ["N", 0.6667, 0.6667, 0.4634], ["N", 0.8333, 1.0, 0.4634], ["N", 0.6667, 0.1667, 0.4634], ["N", 0.8333, 0.5, 0.4634], ["N", 0.0, 0.8333, 0.4634], ["N", 1.0, 0.3333, 0.4634], ["Ga", 0.1667, 0.6667, 0.4226], ["Ga", 0.3333, 1.0, 0.4226], ["Ga", 0.1667, 0.1667, 0.4226], ["Ga", 0.3333, 0.5, 0.4226], ["Ga", 0.5, 0.8333, 0.4226], ["Ga", 0.5, 0.3333, 0.4226], ["Ga", 0.6667, 0.6667, 0.4226], ["Ga", 0.8333, 1.0, 0.4226], ["Ga", 0.6667, 0.1667, 0.4226], ["Ga", 0.8333, 0.5, 0.4226], ["Ga", 0.0, 0.8333, 0.4226], ["Ga", 1.0, 0.3333, 0.4226], ["N", 0.0, 0.5, 0.4092], ["N", 0.1667, 0.8333, 0.4092], ["N", 0.0, 0.0, 0.4092], ["N", 0.1667, 0.3333, 0.4092], ["N", 0.3333, 0.6667, 0.4092], ["N", 0.3333, 0.1667, 0.4092], ["N", 0.5, 0.5, 0.4092], ["N", 0.6667, 0.8333, 0.4092], ["N", 0.5, 0.0, 0.4092], ["N", 0.6667, 0.3333, 0.4092], ["N", 0.8333, 0.6667, 0.4092], ["N", 0.8333, 0.1667, 0.4092], ["Ga", 0.0, 0.5, 0.3684], ["Ga", 0.1667, 0.8333, 0.3684], ["Ga", 0.0, 0.0, 0.3684], ["Ga", 0.1667, 0.3333, 0.3684], ["Ga", 0.3333, 0.6667, 0.3684], ["Ga", 0.3333, 0.1667, 0.3684], ["Ga", 0.5, 0.5, 0.3684], ["Ga", 0.6667, 0.8333, 0.3684], ["Ga", 0.5, 0.0, 0.3684], ["Ga", 0.6667, 0.3333, 0.3684], ["Ga", 0.8333, 0.6667, 0.3684], ["Ga", 0.8333, 0.1667, 0.3684], ["N", 0.1667, 0.6667, 0.3551], ["N", 0.3333, 1.0, 0.3551], ["N", 0.1667, 0.1667, 0.3551], ["N", 0.3333, 0.5, 0.3551], ["N", 0.5, 0.8333, 0.3551], ["N", 0.5, 0.3333, 0.3551], ["N", 0.6667, 0.6667, 0.3551], ["N", 0.8333, 1.0, 0.3551], ["N", 0.6667, 0.1667, 0.3551], ["N", 0.8333, 0.5, 0.3551], ["N", 0.0, 0.8333, 0.3551], ["N", 1.0, 0.3333, 0.3551], ["H", 0.3333, 1.0, 0.3338], ["H", 0.1667, 0.1667, 0.3338], ["H", 0.3333, 0.5, 0.3338], ["H", 0.5, 0.8333, 0.3338], ["H", 0.6667, 0.6667, 0.3338], ["H", 0.6667, 0.1667, 0.3338], ["H", 0.8333, 0.5, 0.3338], ["H", 0.0, 0.8333, 0.3338], ["H", 1.0, 0.3333, 0.3338], ["Ga", 0.9994, 0.4974, 0.0012], ["Ga", 0.1682, 0.8314, 0.0006], ["Ga", 0.9985, 0.9987, 0.003], ["Ga", 0.1685, 0.338, 0.9995], ["Ga", 0.334, 0.6651, 0.9986], ["Ga", 0.33, 0.1658, 0.9992], ["Ga", 0.4971, 0.5009, 0.9985], ["Ga", 0.6677, 0.8315, 0.0011], ["Ga", 0.5009, 0.9989, 0.0025], ["Ga", 0.6646, 0.329, 0.0], ["Ga", 0.8301, 0.6605, 0.001], ["Ga", 0.8357, 0.1691, 0.9999], ["N", 0.1663, 0.6654, 0.0129], ["N", 0.3323, 0.0002, 0.0135], ["N", 0.1657, 0.169, 0.0133], ["N", 0.3324, 0.501, 0.0137], ["N", 0.5004, 0.8308, 0.0134], ["N", 0.4981, 0.3315, 0.0118], ["N", 0.6671, 0.665, 0.014], ["N", 0.8327, 0.001, 0.014], ["N", 0.6676, 0.1656, 0.0139], ["N", 0.8312, 0.4956, 0.0138], ["N", 0.9997, 0.8292, 0.0129], ["N", 0.0007, 0.3326, 0.0139], ["Ga", 0.1672, 0.6664, 0.0541], ["Ga", 0.3331, 0.0005, 0.0544], ["Ga", 0.1673, 0.1682, 0.0542], ["Ga", 0.3334, 0.5004, 0.054], ["Ga", 0.4998, 0.8321, 0.0543], ["Ga", 0.4998, 0.3335, 0.0535], ["Ga", 0.6663, 0.6661, 0.0543], ["Ga", 0.8327, 0.0003, 0.0546], ["Ga", 0.6675, 0.167, 0.0545], ["Ga", 0.833, 0.4992, 0.0545], ["Ga", 0.9999, 0.8321, 0.0544], ["Ga", 0.0005, 0.333, 0.0544], ["N", 0.0, 0.5, 0.0675], ["N", 0.1667, 0.8333, 0.0675], ["N", 0.0, 0.0, 0.0675], ["N", 0.1667, 0.3333, 0.0675], ["N", 0.3333, 0.6667, 0.0675], ["N", 0.3333, 0.1667, 0.0675], ["N", 0.5, 0.5, 0.0675], ["N", 0.6667, 0.8333, 0.0675], ["N", 0.5, 0.0, 0.0675], ["N", 0.6667, 0.3333, 0.0675], ["N", 0.8333, 0.6667, 0.0675], ["N", 0.8333, 0.1667, 0.0675], ["Ga", 0.0, 0.5, 0.1083], ["Ga", 0.1667, 0.8333, 0.1083], ["Ga", 0.0, 0.0, 0.1083], ["Ga", 0.1667, 0.3333, 0.1083], ["Ga", 0.3333, 0.6667, 0.1083], ["Ga", 0.3333, 0.1667, 0.1083], ["Ga", 0.5, 0.5, 0.1083], ["Ga", 0.6667, 0.8333, 0.1083], ["Ga", 0.5, 0.0, 0.1083], ["Ga", 0.6667, 0.3333, 0.1083], ["Ga", 0.8333, 0.6667, 0.1083], ["Ga", 0.8333, 0.1667, 0.1083], ["N", 0.1667, 0.6667, 0.1217], ["N", 0.3333, 1.0, 0.1217], ["N", 0.1667, 0.1667, 0.1217], ["N", 0.3333, 0.5, 0.1217], ["N", 0.5, 0.8333, 0.1217], ["N", 0.5, 0.3333, 0.1217], ["N", 0.6667, 0.6667, 0.1217], ["N", 0.8333, 1.0, 0.1217], ["N", 0.6667, 0.1667, 0.1217], ["N", 0.8333, 0.5, 0.1217], ["N", 0.0, 0.8333, 0.1217], ["N", 1.0, 0.3333, 0.1217], ["Ga", 0.1667, 0.6667, 0.1625], ["Ga", 0.3333, 1.0, 0.1625], ["Ga", 0.1667, 0.1667, 0.1625], ["Ga", 0.3333, 0.5, 0.1625], ["Ga", 0.5, 0.8333, 0.1625], ["Ga", 0.5, 0.3333, 0.1625], ["Ga", 0.6667, 0.6667, 0.1625], ["Ga", 0.8333, 1.0, 0.1625], ["Ga", 0.6667, 0.1667, 0.1625], ["Ga", 0.8333, 0.5, 0.1625], ["Ga", 0.0, 0.8333, 0.1625], ["Ga", 1.0, 0.3333, 0.1625], ["N", 0.0, 0.5, 0.1758], ["N", 0.1667, 0.8333, 0.1758], ["N", 0.0, 0.0, 0.1758], ["N", 0.1667, 0.3333, 0.1758], ["N", 0.3333, 0.6667, 0.1758], ["N", 0.3333, 0.1667, 0.1758], ["N", 0.5, 0.5, 0.1758], ["N", 0.6667, 0.8333, 0.1758], ["N", 0.5, 0.0, 0.1758], ["N", 0.6667, 0.3333, 0.1758], ["N", 0.8333, 0.6667, 0.1758], ["N", 0.8333, 0.1667, 0.1758], ["Ga", 0.0, 0.5, 0.2166], ["Ga", 0.1667, 0.8333, 0.2166], ["Ga", 0.0, 0.0, 0.2166], ["Ga", 0.1667, 0.3333, 0.2166], ["Ga", 0.3333, 0.6667, 0.2166], ["Ga", 0.3333, 0.1667, 0.2166], ["Ga", 0.5, 0.5, 0.2166], ["Ga", 0.6667, 0.8333, 0.2166], ["Ga", 0.5, 0.0, 0.2166], ["Ga", 0.6667, 0.3333, 0.2166], ["Ga", 0.8333, 0.6667, 0.2166], ["Ga", 0.8333, 0.1667, 0.2166], ["N", 0.1667, 0.6667, 0.23], ["N", 0.3333, 1.0, 0.23], ["N", 0.1667, 0.1667, 0.23], ["N", 0.3333, 0.5, 0.23], ["N", 0.5, 0.8333, 0.23], ["N", 0.5, 0.3333, 0.23], ["N", 0.6667, 0.6667, 0.23], ["N", 0.8333, 1.0, 0.23], ["N", 0.6667, 0.1667, 0.23], ["N", 0.8333, 0.5, 0.23], ["N", 0.0, 0.8333, 0.23], ["N", 1.0, 0.3333, 0.23], ["H", 0.3333, 1.0, 0.2512], ["H", 0.1667, 0.1667, 0.2512], ["H", 0.3333, 0.5, 0.2512], ["H", 0.5, 0.8333, 0.2512], ["H", 0.6667, 0.6667, 0.2512], ["H", 0.6667, 0.1667, 0.2512], ["H", 0.8333, 0.5, 0.2512], ["H", 0.0, 0.8333, 0.2512], ["H", 1.0, 0.3333, 0.2512], ["O", 0.86, 0.48, 0.9132], ["O", 0.6874, 0.3153, 0.9609], ["Ga", 0.7509, 0.3458, 0.7822], ["Al", 0.3256, 0.2105, 0.7387], ["O", 0.5566, 0.0003, 0.8275], ["Al", 0.0352, 0.1772, 0.637], ["O", 0.7868, 0.1578, 0.8664], ["Al", 0.846, 0.2231, 0.6593], ["O", 0.1683, 0.5405, 0.8185], ["O", 0.6589, 0.2161, 0.6989], ["Al", 0.3388, 0.718, 0.8898], ["O", 0.5683, 0.4, 0.6743], ["Al", 0.4407, 0.8482, 0.7519], ["Ga", 0.0444, 0.8492, 0.6428], ["O", 0.2913, 0.3261, 0.9178], ["N", 0.3738, 0.1611, 0.6261], ["O", 0.1589, 0.6306, 0.8833], ["Al", 0.1402, 0.4477, 0.6823], ["O", 0.4126, 0.4968, 0.8229], ["O", 0.9727, 0.4754, 0.9625], ["O", 0.6128, 0.853, 0.88], ["N", 0.8575, 0.6874, 0.8204], ["O", 0.1906, 0.8576, 0.9601], ["N", 0.0012, 0.7956, 0.6801], ["Al", 0.0208, 0.0472, 0.8915], ["Al", 0.6093, 0.1928, 0.734], ["Al", 0.4794, 0.0484, 0.9002], ["Al", 0.3733, 0.9319, 0.8419], ["Al", 0.7233, 0.3833, 0.6879], ["Al", 0.0893, 0.2302, 0.7055], ["O", 0.3067, 0.6293, 0.6216], ["Al", 0.0473, 0.8387, 0.8156], ["Al", 0.335, 0.9621, 0.7086], ["Al", 0.8032, 0.8144, 0.6393], ["N", 0.8931, 0.793, 0.7356], ["Al", 0.7899, 0.7838, 0.8446], ["N", 0.0281, 0.2601, 0.6703], ["Al", 0.1277, 0.7482, 0.7568], ["Al", 0.7502, 0.0271, 0.8905], ["Al", 0.574, 0.6657, 0.8882], ["N", 0.5154, 0.2893, 0.7449], ["N", 0.1905, 0.8291, 0.8312], ["N", 0.6336, 0.6342, 0.7733], ["N", 0.2908, 0.3305, 0.7164], ["N", 0.8758, 0.5312, 0.7065], ["Al", 0.9865, 0.1091, 0.8389], ["Al", 0.3256, 0.1945, 0.9258], ["O", 0.3861, 0.7769, 0.8542], ["O", 0.427, 0.0542, 0.8674], ["N", 0.8565, 0.6839, 0.627], ["Al", 0.8743, 0.9474, 0.7381], ["Al", 0.8252, 0.4828, 0.9475], ["N", 0.0794, 0.394, 0.7195], ["Al", 0.4558, 0.4534, 0.6958], ["Al", 0.8445, 0.5068, 0.6334], ["Al", 0.3489, 0.8501, 0.9486], ["N", 0.6081, 0.5825, 0.7174], ["O", 0.3735, 0.8633, 0.9123], ["O", 0.2792, 0.1392, 0.9616], ["O", 0.332, 0.6933, 0.9607], ["Al", 0.5929, 0.9221, 0.6431], ["O", 0.4763, 0.481, 0.6226], ["Al", 0.1928, 0.5882, 0.7825], ["Al", 0.7267, 0.1671, 0.8335], ["O", 0.9899, 0.982, 0.9635], ["Al", 0.0697, 0.1113, 0.7878], ["O", 0.0467, 0.5607, 0.7612], ["O", 0.1083, 0.2476, 0.8137], ["N", 0.1763, 0.7996, 0.7214], ["O", 0.891, 0.0087, 0.7722], ["Al", 0.9333, 0.4283, 0.7352], ["Al", 0.5697, 0.6251, 0.8102], ["Al", 0.3613, 0.0001, 0.6398], ["O", 0.8838, 0.1893, 0.6234], ["O", 0.2583, 0.0658, 0.715], ["N", 0.666, 0.8118, 0.8206], ["O", 0.6687, 0.8387, 0.623], ["N", 0.9025, 0.9525, 0.8629], ["N", 0.372, 0.5736, 0.8996], ["Al", 0.202, 0.3735, 0.8938], ["O", 0.5049, 0.0016, 0.9633], ["Al", 0.8416, 0.6951, 0.7743], ["Al", 0.7328, 0.9521, 0.7937], ["N", 0.5031, 0.5343, 0.9609], ["Ga", 0.5083, 0.3359, 0.638], ["Al", 0.8501, 0.0051, 0.9498], ["O", 0.1489, 0.0387, 0.9146], ["Al", 0.807, 0.6853, 0.7036], ["O", 0.5194, 0.8143, 0.6727], ["N", 0.2696, 0.4855, 0.7739], ["O", 0.9954, 0.0552, 0.7134], ["Al", 0.6907, 0.8923, 0.6885], ["Al", 0.177, 0.6655, 0.6367], ["Al", 0.588, 0.7149, 0.7424], ["O", 0.7806, 0.5162, 0.7659], ["O", 0.5872, 0.8672, 0.7694], ["O", 0.0117, 0.5379, 0.6211], ["O", 0.8204, 0.372, 0.6582], ["N", 0.1967, 0.8386, 0.6257], ["N", 0.1773, 0.6282, 0.6745], ["O", 0.8839, 0.0374, 0.9142], ["O", 0.6782, 0.391, 0.6187], ["O", 0.6425, 0.631, 0.8582], ["Al", 0.6608, 0.1484, 0.9473], ["Al", 0.5664, 0.8578, 0.8441], ["O", 0.7118, 0.8412, 0.9627], ["Al", 0.6153, 0.4809, 0.7501], ["O", 0.9459, 0.5199, 0.8566], ["O", 0.168, 0.3802, 0.9613], ["O", 0.7052, 0.8863, 0.7239], ["N", 0.7371, 0.3334, 0.8199], ["Al", 0.9877, 0.4922, 0.8917], ["N", 0.8418, 0.1674, 0.9594], ["Ga", 0.3544, 0.5058, 0.9394], ["Ga", 0.0712, 0.9098, 0.7138], ["O", 0.287, 0.7705, 0.7727], ["O", 0.3746, 0.9646, 0.674], ["N", 0.3421, 0.5119, 0.6742], ["O", 0.8021, 0.6214, 0.962], ["O", 0.1947, 0.1609, 0.7634], ["O", 0.7575, 0.7896, 0.6749], ["O", 0.4226, 0.7109, 0.7261], ["O", 0.1853, 0.3289, 0.622], ["Al", 0.0048, 0.3449, 0.9465], ["O", 0.0353, 0.7968, 0.7792], ["O", 0.5035, 0.9827, 0.6231], ["O", 0.4718, 0.0016, 0.7339], ["Ga", 0.1386, 0.6515, 0.8443], ["O", 0.8297, 0.101, 0.8164], ["O", 0.044, 0.9984, 0.8157], ["O", 0.1051, 0.217, 0.8728], ["Al", 0.3316, 0.4899, 0.6363], ["Al", 0.0575, 0.6743, 0.6948], ["Al", 0.1351, 0.9784, 0.9494], ["Al", 0.234, 0.4246, 0.7401], ["Al", 0.2464, 0.4238, 0.8098], ["O", 0.6894, 0.6931, 0.9141], ["O", 0.6461, 0.0772, 0.9135], ["O", 0.4604, 0.1639, 0.9211], ["N", 0.9847, 0.9861, 0.6288], ["Al", 0.3686, 0.6831, 0.6887], ["N", 0.7831, 0.2702, 0.7514], ["Al", 0.8211, 0.5124, 0.8335], ["O", 0.7335, 0.0391, 0.6658], ["O", 0.0537, 0.3849, 0.9098], ["Al", 0.6731, 0.6686, 0.9487]]}, "structure_after_r2scan": {"lattice_angstrom": [[9.567, 5.524, 0.0], [-9.567, 5.524, 0.0], [0.0, 0.0, 47.959]], "sites_fractional": [["Ga", 0.0015, 0.5016, 0.583], ["Ga", 0.169, 0.8332, 0.5862], ["Ga", 0.9973, 0.9931, 0.5881], ["Ga", 0.1689, 0.3301, 0.5832], ["Ga", 0.3306, 0.6621, 0.5833], ["Ga", 0.3343, 0.163, 0.5877], ["Ga", 0.4995, 0.4971, 0.5843], ["Ga", 0.6659, 0.8329, 0.5839], ["Ga", 0.4987, 0.9986, 0.5845], ["Ga", 0.6635, 0.3351, 0.5824], ["Ga", 0.8356, 0.6675, 0.5871], ["Ga", 0.8376, 0.1683, 0.5854], ["N", 0.168, 0.6677, 0.5708], ["N", 0.334, 0.9981, 0.5715], ["N", 0.1647, 0.1597, 0.5726], ["N", 0.334, 0.4984, 0.5707], ["N", 0.4983, 0.8309, 0.5717], ["N", 0.4952, 0.3305, 0.5706], ["N", 0.6672, 0.6656, 0.5723], ["N", 0.8341, 0.9998, 0.572], ["N", 0.6684, 0.1665, 0.5728], ["N", 0.8346, 0.5016, 0.5709], ["N", 0.0017, 0.8325, 0.5723], ["N", 0.0026, 0.3347, 0.5714], ["Ga", 0.1669, 0.6678, 0.5305], ["Ga", 0.3328, 0.0, 0.5312], ["Ga", 0.1664, 0.1643, 0.5318], ["Ga", 0.3336, 0.4996, 0.5303], ["Ga", 0.4998, 0.8332, 0.5308], ["Ga", 0.498, 0.3323, 0.5306], ["Ga", 0.6673, 0.6662, 0.5313], ["Ga", 0.8347, 0.0003, 0.5313], ["Ga", 0.6671, 0.1664, 0.5312], ["Ga", 0.8338, 0.5014, 0.5306], ["Ga", 0.0004, 0.8337, 0.5317], ["Ga", 0.0004, 0.3336, 0.5307], ["N", 0.0, 0.5, 0.5175], ["N", 0.1667, 0.8333, 0.5175], ["N", 0.0, 0.0, 0.5175], ["N", 0.1667, 0.3333, 0.5175], ["N", 0.3333, 0.6667, 0.5175], ["N", 0.3333, 0.1667, 0.5175], ["N", 0.5, 0.5, 0.5175], ["N", 0.6667, 0.8333, 0.5175], ["N", 0.5, 0.0, 0.5175], ["N", 0.6667, 0.3333, 0.5175], ["N", 0.8333, 0.6667, 0.5175], ["N", 0.8333, 0.1667, 0.5175], ["Ga", 0.0, 0.5, 0.4767], ["Ga", 0.1667, 0.8333, 0.4767], ["Ga", 0.0, 0.0, 0.4767], ["Ga", 0.1667, 0.3333, 0.4767], ["Ga", 0.3333, 0.6667, 0.4767], ["Ga", 0.3333, 0.1667, 0.4767], ["Ga", 0.5, 0.5, 0.4767], ["Ga", 0.6667, 0.8333, 0.4767], ["Ga", 0.5, 0.0, 0.4767], ["Ga", 0.6667, 0.3333, 0.4767], ["Ga", 0.8333, 0.6667, 0.4767], ["Ga", 0.8333, 0.1667, 0.4767], ["N", 0.1667, 0.6667, 0.4634], ["N", 0.3333, 1.0, 0.4634], ["N", 0.1667, 0.1667, 0.4634], ["N", 0.3333, 0.5, 0.4634], ["N", 0.5, 0.8333, 0.4634], ["N", 0.5, 0.3333, 0.4634], ["N", 0.6667, 0.6667, 0.4634], ["N", 0.8333, 1.0, 0.4634], ["N", 0.6667, 0.1667, 0.4634], ["N", 0.8333, 0.5, 0.4634], ["N", 0.0, 0.8333, 0.4634], ["N", 1.0, 0.3333, 0.4634], ["Ga", 0.1667, 0.6667, 0.4226], ["Ga", 0.3333, 1.0, 0.4226], ["Ga", 0.1667, 0.1667, 0.4226], ["Ga", 0.3333, 0.5, 0.4226], ["Ga", 0.5, 0.8333, 0.4226], ["Ga", 0.5, 0.3333, 0.4226], ["Ga", 0.6667, 0.6667, 0.4226], ["Ga", 0.8333, 1.0, 0.4226], ["Ga", 0.6667, 0.1667, 0.4226], ["Ga", 0.8333, 0.5, 0.4226], ["Ga", 0.0, 0.8333, 0.4226], ["Ga", 1.0, 0.3333, 0.4226], ["N", 0.0, 0.5, 0.4092], ["N", 0.1667, 0.8333, 0.4092], ["N", 0.0, 0.0, 0.4092], ["N", 0.1667, 0.3333, 0.4092], ["N", 0.3333, 0.6667, 0.4092], ["N", 0.3333, 0.1667, 0.4092], ["N", 0.5, 0.5, 0.4092], ["N", 0.6667, 0.8333, 0.4092], ["N", 0.5, 0.0, 0.4092], ["N", 0.6667, 0.3333, 0.4092], ["N", 0.8333, 0.6667, 0.4092], ["N", 0.8333, 0.1667, 0.4092], ["Ga", 0.0, 0.5, 0.3684], ["Ga", 0.1667, 0.8333, 0.3684], ["Ga", 0.0, 0.0, 0.3684], ["Ga", 0.1667, 0.3333, 0.3684], ["Ga", 0.3333, 0.6667, 0.3684], ["Ga", 0.3333, 0.1667, 0.3684], ["Ga", 0.5, 0.5, 0.3684], ["Ga", 0.6667, 0.8333, 0.3684], ["Ga", 0.5, 0.0, 0.3684], ["Ga", 0.6667, 0.3333, 0.3684], ["Ga", 0.8333, 0.6667, 0.3684], ["Ga", 0.8333, 0.1667, 0.3684], ["N", 0.1667, 0.6667, 0.3551], ["N", 0.3333, 1.0, 0.3551], ["N", 0.1667, 0.1667, 0.3551], ["N", 0.3333, 0.5, 0.3551], ["N", 0.5, 0.8333, 0.3551], ["N", 0.5, 0.3333, 0.3551], ["N", 0.6667, 0.6667, 0.3551], ["N", 0.8333, 1.0, 0.3551], ["N", 0.6667, 0.1667, 0.3551], ["N", 0.8333, 0.5, 0.3551], ["N", 0.0, 0.8333, 0.3551], ["N", 1.0, 0.3333, 0.3551], ["H", 0.3333, 1.0, 0.3338], ["H", 0.1667, 0.1667, 0.3338], ["H", 0.3333, 0.5, 0.3338], ["H", 0.5, 0.8333, 0.3338], ["H", 0.6667, 0.6667, 0.3338], ["H", 0.6667, 0.1667, 0.3338], ["H", 0.8333, 0.5, 0.3338], ["H", 0.0, 0.8333, 0.3338], ["H", 1.0, 0.3333, 0.3338], ["Ga", 0.0, 0.5002, 0.0011], ["Ga", 0.1684, 0.8343, 0.0001], ["Ga", 0.9988, 0.0016, 0.0024], ["Ga", 0.1686, 0.3406, 0.9991], ["Ga", 0.3346, 0.6679, 0.9988], ["Ga", 0.3306, 0.1679, 0.9987], ["Ga", 0.4972, 0.5034, 0.9987], ["Ga", 0.6691, 0.835, 0.0012], ["Ga", 0.5027, 0.0017, 0.0017], ["Ga", 0.6649, 0.3308, 0.0], ["Ga", 0.8307, 0.663, 0.001], ["Ga", 0.8349, 0.1717, 0.9989], ["N", 0.1664, 0.6684, 0.013], ["N", 0.3337, 0.0024, 0.0132], ["N", 0.1666, 0.1712, 0.013], ["N", 0.3322, 0.5031, 0.0138], ["N", 0.5017, 0.8339, 0.0135], ["N", 0.4983, 0.3332, 0.0119], ["N", 0.6682, 0.668, 0.0141], ["N", 0.8342, 0.0047, 0.014], ["N", 0.6679, 0.1678, 0.0139], ["N", 0.8315, 0.4979, 0.0139], ["N", 0.0003, 0.8323, 0.0128], ["N", 0.0006, 0.3346, 0.0138], ["Ga", 0.167, 0.6668, 0.0539], ["Ga", 0.3334, 0.0008, 0.054], ["Ga", 0.1674, 0.1686, 0.0539], ["Ga", 0.3331, 0.5005, 0.0539], ["Ga", 0.5, 0.8327, 0.0541], ["Ga", 0.4996, 0.3335, 0.0533], ["Ga", 0.6664, 0.6665, 0.0543], ["Ga", 0.833, 0.0011, 0.0544], ["Ga", 0.6675, 0.1671, 0.0543], ["Ga", 0.833, 0.4994, 0.0543], ["Ga", 0.0, 0.8326, 0.0541], ["Ga", 0.0003, 0.333, 0.054], ["N", 0.0, 0.5, 0.0675], ["N", 0.1667, 0.8333, 0.0675], ["N", 0.0, 0.0, 0.0675], ["N", 0.1667, 0.3333, 0.0675], ["N", 0.3333, 0.6667, 0.0675], ["N", 0.3333, 0.1667, 0.0675], ["N", 0.5, 0.5, 0.0675], ["N", 0.6667, 0.8333, 0.0675], ["N", 0.5, 0.0, 0.0675], ["N", 0.6667, 0.3333, 0.0675], ["N", 0.8333, 0.6667, 0.0675], ["N", 0.8333, 0.1667, 0.0675], ["Ga", 0.0, 0.5, 0.1083], ["Ga", 0.1667, 0.8333, 0.1083], ["Ga", 0.0, 0.0, 0.1083], ["Ga", 0.1667, 0.3333, 0.1083], ["Ga", 0.3333, 0.6667, 0.1083], ["Ga", 0.3333, 0.1667, 0.1083], ["Ga", 0.5, 0.5, 0.1083], ["Ga", 0.6667, 0.8333, 0.1083], ["Ga", 0.5, 0.0, 0.1083], ["Ga", 0.6667, 0.3333, 0.1083], ["Ga", 0.8333, 0.6667, 0.1083], ["Ga", 0.8333, 0.1667, 0.1083], ["N", 0.1667, 0.6667, 0.1217], ["N", 0.3333, 1.0, 0.1217], ["N", 0.1667, 0.1667, 0.1217], ["N", 0.3333, 0.5, 0.1217], ["N", 0.5, 0.8333, 0.1217], ["N", 0.5, 0.3333, 0.1217], ["N", 0.6667, 0.6667, 0.1217], ["N", 0.8333, 1.0, 0.1217], ["N", 0.6667, 0.1667, 0.1217], ["N", 0.8333, 0.5, 0.1217], ["N", 0.0, 0.8333, 0.1217], ["N", 1.0, 0.3333, 0.1217], ["Ga", 0.1667, 0.6667, 0.1625], ["Ga", 0.3333, 1.0, 0.1625], ["Ga", 0.1667, 0.1667, 0.1625], ["Ga", 0.3333, 0.5, 0.1625], ["Ga", 0.5, 0.8333, 0.1625], ["Ga", 0.5, 0.3333, 0.1625], ["Ga", 0.6667, 0.6667, 0.1625], ["Ga", 0.8333, 1.0, 0.1625], ["Ga", 0.6667, 0.1667, 0.1625], ["Ga", 0.8333, 0.5, 0.1625], ["Ga", 0.0, 0.8333, 0.1625], ["Ga", 1.0, 0.3333, 0.1625], ["N", 0.0, 0.5, 0.1758], ["N", 0.1667, 0.8333, 0.1758], ["N", 0.0, 0.0, 0.1758], ["N", 0.1667, 0.3333, 0.1758], ["N", 0.3333, 0.6667, 0.1758], ["N", 0.3333, 0.1667, 0.1758], ["N", 0.5, 0.5, 0.1758], ["N", 0.6667, 0.8333, 0.1758], ["N", 0.5, 0.0, 0.1758], ["N", 0.6667, 0.3333, 0.1758], ["N", 0.8333, 0.6667, 0.1758], ["N", 0.8333, 0.1667, 0.1758], ["Ga", 0.0, 0.5, 0.2166], ["Ga", 0.1667, 0.8333, 0.2166], ["Ga", 0.0, 0.0, 0.2166], ["Ga", 0.1667, 0.3333, 0.2166], ["Ga", 0.3333, 0.6667, 0.2166], ["Ga", 0.3333, 0.1667, 0.2166], ["Ga", 0.5, 0.5, 0.2166], ["Ga", 0.6667, 0.8333, 0.2166], ["Ga", 0.5, 0.0, 0.2166], ["Ga", 0.6667, 0.3333, 0.2166], ["Ga", 0.8333, 0.6667, 0.2166], ["Ga", 0.8333, 0.1667, 0.2166], ["N", 0.1667, 0.6667, 0.23], ["N", 0.3333, 1.0, 0.23], ["N", 0.1667, 0.1667, 0.23], ["N", 0.3333, 0.5, 0.23], ["N", 0.5, 0.8333, 0.23], ["N", 0.5, 0.3333, 0.23], ["N", 0.6667, 0.6667, 0.23], ["N", 0.8333, 1.0, 0.23], ["N", 0.6667, 0.1667, 0.23], ["N", 0.8333, 0.5, 0.23], ["N", 0.0, 0.8333, 0.23], ["N", 1.0, 0.3333, 0.23], ["H", 0.3333, 1.0, 0.2512], ["H", 0.1667, 0.1667, 0.2512], ["H", 0.3333, 0.5, 0.2512], ["H", 0.5, 0.8333, 0.2512], ["H", 0.6667, 0.6667, 0.2512], ["H", 0.6667, 0.1667, 0.2512], ["H", 0.8333, 0.5, 0.2512], ["H", 0.0, 0.8333, 0.2512], ["H", 1.0, 0.3333, 0.2512], ["O", 0.851, 0.4707, 0.9137], ["O", 0.6857, 0.319, 0.9611], ["Ga", 0.7363, 0.3446, 0.7833], ["Al", 0.3044, 0.2035, 0.7399], ["O", 0.5448, 0.009, 0.8318], ["Al", 0.0277, 0.1708, 0.6375], ["O", 0.8142, 0.1704, 0.8633], ["Al", 0.8386, 0.2162, 0.6591], ["O", 0.1505, 0.5364, 0.8189], ["O", 0.6308, 0.2055, 0.7009], ["Al", 0.3292, 0.7158, 0.8902], ["O", 0.5544, 0.3922, 0.6746], ["Al", 0.4217, 0.8398, 0.7521], ["Ga", 0.0337, 0.8395, 0.6439], ["O", 0.2987, 0.3301, 0.9177], ["N", 0.3648, 0.1566, 0.626], ["O", 0.1499, 0.6278, 0.8835], ["Al", 0.1305, 0.4364, 0.685], ["O", 0.3968, 0.5052, 0.8258], ["O", 0.9719, 0.4793, 0.9627], ["O", 0.6075, 0.856, 0.8796], ["N", 0.8483, 0.6934, 0.8195], ["O", 0.1906, 0.8632, 0.96], ["N", 0.9818, 0.7823, 0.6807], ["Al", 0.0252, 0.0557, 0.8893], ["Al", 0.5856, 0.1847, 0.7362], ["Al", 0.4766, 0.0454, 0.8998], ["Al", 0.3568, 0.9346, 0.8437], ["Al", 0.7046, 0.3706, 0.6888], ["Al", 0.0713, 0.2126, 0.7051], ["O", 0.295, 0.6216, 0.6219], ["Al", 0.0413, 0.8364, 0.8134], ["Al", 0.3138, 0.953, 0.7104], ["Al", 0.7937, 0.809, 0.6406], ["N", 0.8716, 0.7819, 0.7365], ["Al", 0.782, 0.7915, 0.8429], ["N", 0.018, 0.2522, 0.6703], ["Al", 0.109, 0.7286, 0.7561], ["Al", 0.7606, 0.0242, 0.8876], ["Al", 0.5748, 0.6725, 0.8883], ["N", 0.4903, 0.2792, 0.7484], ["N", 0.1784, 0.829, 0.8322], ["N", 0.6126, 0.6292, 0.7732], ["N", 0.2714, 0.3142, 0.7154], ["N", 0.857, 0.5184, 0.7068], ["Al", 0.9476, 0.1411, 0.8426], ["Al", 0.3326, 0.1968, 0.9249], ["O", 0.3749, 0.7806, 0.8553], ["O", 0.4024, 0.0544, 0.8699], ["N", 0.8463, 0.6782, 0.6274], ["Al", 0.8545, 0.9375, 0.7386], ["Al", 0.8235, 0.4848, 0.9477], ["N", 0.0566, 0.3667, 0.7214], ["Al", 0.4362, 0.4419, 0.6967], ["Al", 0.8328, 0.4999, 0.6349], ["Al", 0.3484, 0.8536, 0.9487], ["N", 0.5889, 0.5703, 0.7181], ["O", 0.371, 0.8635, 0.9126], ["O", 0.2817, 0.1428, 0.961], ["O", 0.3311, 0.6986, 0.9615], ["Al", 0.5827, 0.9167, 0.6435], ["O", 0.4653, 0.4759, 0.6229], ["Al", 0.1771, 0.5763, 0.7822], ["Al", 0.713, 0.1741, 0.8331], ["O", 0.9916, 0.9884, 0.9631], ["Al", 0.0454, 0.1132, 0.7897], ["O", 0.0285, 0.5421, 0.761], ["O", 0.0815, 0.2475, 0.8162], ["N", 0.1578, 0.7843, 0.7211], ["O", 0.872, 0.0036, 0.7724], ["Al", 0.9142, 0.406, 0.736], ["Al", 0.5413, 0.6284, 0.8078], ["Al", 0.3493, 0.9959, 0.6408], ["O", 0.8763, 0.1824, 0.6233], ["O", 0.2297, 0.0455, 0.7212], ["N", 0.6487, 0.8119, 0.8205], ["O", 0.6614, 0.8364, 0.6233], ["N", 0.8906, 0.9689, 0.8617], ["N", 0.3701, 0.577, 0.9002], ["Al", 0.2046, 0.381, 0.8946], ["O", 0.5067, 0.0043, 0.9627], ["Al", 0.8251, 0.6886, 0.7754], ["Al", 0.7135, 0.9509, 0.7928], ["N", 0.5046, 0.5389, 0.9614], ["Ga", 0.4978, 0.3311, 0.6385], ["Al", 0.8499, 0.0097, 0.9488], ["O", 0.1535, 0.0439, 0.9134], ["Al", 0.7847, 0.6691, 0.705], ["O", 0.5037, 0.8101, 0.6728], ["N", 0.2614, 0.4798, 0.7752], ["O", 0.9738, 0.0381, 0.7128], ["Al", 0.6749, 0.8861, 0.6893], ["Al", 0.1657, 0.6564, 0.638], ["Al", 0.5666, 0.7036, 0.7419], ["O", 0.7582, 0.509, 0.7671], ["O", 0.5668, 0.8644, 0.7703], ["O", 0.9996, 0.5318, 0.6218], ["O", 0.8029, 0.3577, 0.6587], ["N", 0.1877, 0.8312, 0.6264], ["N", 0.1613, 0.6147, 0.6754], ["O", 0.8884, 0.0399, 0.9136], ["O", 0.6687, 0.3879, 0.619], ["O", 0.6508, 0.6385, 0.86], ["Al", 0.6532, 0.1545, 0.9442], ["Al", 0.5516, 0.8582, 0.8444], ["O", 0.7145, 0.8467, 0.9632], ["Al", 0.5925, 0.4722, 0.7518], ["O", 0.9323, 0.5254, 0.8574], ["O", 0.1666, 0.3823, 0.9613], ["O", 0.686, 0.8771, 0.7246], ["N", 0.7233, 0.3393, 0.8214], ["Al", 0.9795, 0.4907, 0.8913], ["N", 0.8391, 0.1709, 0.9586], ["Ga", 0.3581, 0.5077, 0.939], ["Ga", 0.0468, 0.8909, 0.7153], ["O", 0.2679, 0.7571, 0.7726], ["O", 0.3508, 0.966, 0.6754], ["N", 0.3306, 0.5061, 0.6751], ["O", 0.8027, 0.6253, 0.9621], ["O", 0.1632, 0.1971, 0.7621], ["O", 0.7406, 0.783, 0.6755], ["O", 0.4107, 0.7104, 0.7259], ["O", 0.1773, 0.3233, 0.6223], ["Al", 0.0035, 0.3485, 0.9462], ["O", 0.0194, 0.7773, 0.7782], ["O", 0.4925, 0.9778, 0.6239], ["O", 0.4502, 0.9941, 0.7353], ["Ga", 0.1252, 0.6514, 0.8441], ["O", 0.8044, 0.1051, 0.8139], ["O", 0.0524, 0.9958, 0.8111], ["O", 0.103, 0.2291, 0.874], ["Al", 0.3211, 0.4842, 0.6374], ["Al", 0.0381, 0.6594, 0.695], ["Al", 0.1355, 0.9842, 0.9483], ["Al", 0.1959, 0.3694, 0.746], ["Al", 0.2303, 0.4227, 0.8117], ["O", 0.6874, 0.7039, 0.915], ["O", 0.6509, 0.0832, 0.9103], ["O", 0.4708, 0.1644, 0.9229], ["N", 0.9769, 0.9797, 0.6292], ["Al", 0.3552, 0.6761, 0.6895], ["N", 0.7599, 0.2583, 0.7533], ["Al", 0.805, 0.52, 0.8346], ["O", 0.7214, 0.0344, 0.6664], ["O", 0.0529, 0.3898, 0.9103], ["Al", 0.6739, 0.6743, 0.9492]]}, "definitions": "The barrier for holes is the channel's valence edge less the insulator's, and that for electrons is the insulator's conduction edge less the channel's. By our own rule, the glass's valence edge passes over one filled level for every 20 anions, which in oxides usually puts it 0.2 to 0.7 eV under the highest, and with nitrogen can put it further. Its conduction edge passes over up to as many empty levels that are spread over fewer than ten atoms.", "run_times": ["r²SCAN and HSE06 on the channel's crystal (4 atoms): 11 s on 16 vCPUs (Intel Xeon).", "melt, quench and vibrations of the glass with PET-MAD, 6 runs (129 atoms): 2,273 to 2,385 s each on 4 vCPUs (AMD EPYC).", "r²SCAN relaxation of the glass in the DFT code, 6 runs (129 atoms): 110 to 417 s each on 16 vCPUs (AMD EPYC, Intel Xeon).", "levels of the glass in the DFT code, once with HSE06 and twice with dielectric-dependent PBE0, 6 runs (129 atoms): 195 to 565 s each on 16 vCPUs (Intel Xeon).", "melt and quench of the insulator on the channel with PET-MAD, 10 runs (314 atoms): 904 to 1,890 s each on 16 vCPUs (AMD EPYC, Intel Xeon).", "r²SCAN relaxation of the stack in the DFT code, 10 runs (404 atoms): 297 to 702 s each on 16 vCPUs (AMD EPYC, Intel Xeon)."]}